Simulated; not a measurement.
{"film": "amorphous In–Ga–Zn oxide (In:Ga:Zn = 1:1:2)", "defect": "none", "method": "Plane-wave PAW DFT in VASP 6.6.1, with the potentials In_d, Ga_d_GW, Zn, O and H, at 450 eV, in a periodic amorphous cell of about 72 metal atoms, made self-consistent at the one k-point (¼, ¼, ¼). Each run begins with a rough one in PBEsol, which in a charged cell gives a BRMIX warning, as it starts from neutral atoms. Every run is a single point at a structure that r²SCAN relaxed in our DFT code, in a cell that a learned potential had quenched. r²SCAN and LAK are meta-GGAs, and HSE06 is a screened hybrid. A quadrupole coupling, as NMR sees it, is C_Q = eQV_zz/h, where V_zz is the largest principal value in size of the electric field gradient at the nucleus, with the atoms at rest and no spin. η is that tensor's asymmetry, from 0 to 1, and near 1 the sign of C_Q means little. Q is 2.85783 for ²H, −25.58 for ¹⁷O, 772 for ¹¹⁵In, 107 for ⁷¹Ga and 122 for ⁶⁷Zn, in mb (Pyykkö, Mol. Phys. 116, 1328, 2018), the last good to 8%. The cores are frozen, so their polarisation is left out. Semicore r²SCAN frees the s and p shells under the metals' d shells, with their _sv_GW potentials at 520 eV. In, Ga and Zn count as bonded to O within 2.65, 2.35 and 2.5 Å, and to H within 2.45, 2.2 and 2.25, and H to O within 1.3.", "film's_making": "The film is modelled by 8 cubic, periodic and stoichiometric cells of 162 atoms, with no surface and no hydrogen of their own. A learned potential cooled each from a melt, at 30 K/ps from 1,900 to 700 K, at no pressure. Most compositions were cooled more slowly, but those like this one then tend to crystallise. r²SCAN relaxed the cells to zero pressure, though a cube keeps a shear stress of about 1 GPa, and aged them: it put a vacancy (neutral, and +2) or a proton at each O, or a hydride beside each metal atom, relaxed, undid that and relaxed again, and kept any form that was over 0.04 eV lower with no O–O or metal–metal bond. A wider search can still find lower ones. A sputtered or ALD film isn't made so, and its structure may differ.", "known_errors": "Against PySCF's r²SCAN with all electrons in 11 small molecules, the gradients at In, Ga and Zn were on average 10 to 12% too small with the usual potentials, and 2 to 4% with semicore ones, which free the next s and p shells. With either they were about 4% too small at O, and 3% too large at H. In four cells of amorphous InGaZnO₄, semicore potentials raised In's by 10%, Ga's by 9% and Zn's by 4%. No value here is corrected for that. In five defects' cells with the usual potentials, a cutoff of 600 eV or four k-points moved an element's in r²SCAN by under 1% on average. No larger cell was tried, and no second code has repeated a film.", "lab_check": "Against seven measured couplings of Zn, Ga and O in crystalline oxides and hydroxides, r²SCAN's median miss was 20%, which misses our bar of 15%, LAK's 20% and HSE06's 18%. r²SCAN's were 20 to 26% too small at three Ga, 43% at the one Zn, and up to 17% too large at three O. With semicore potentials, which we tried afterwards, its median miss was 18%. We found none at In or H, or in a film.", "series": "Quadrupole couplings: perfect cells of amorphous In–Ga–Zn oxide (In:Ga:Zn = 1:1:2)", "cell": {"name": "cell 8", "atoms": "In18 Ga18 Zn36 O90", "side_Å": 12.73, "film's_density_g/cm³": 5.67}, "¹¹⁵In": {"columns": "the atom (and its neighbours), its shortest and longest bonds in Å, C_Q in MHz in r²SCAN, LAK, HSE06 and semicore r²SCAN, and η in r²SCAN", "rows": ["0 (6 O) 2.07 2.52 339 336 358 378 0.47", "1 (5 O) 2.04 2.25 146 143 152 158 0.33", "2 (6 O) 2.13 2.29 139 137 147 156 0.67", "3 (5 O) 2.07 2.19 -174 -172 -184 -200 0.76", "4 (6 O) 2.12 2.39 175 174 184 199 0.49", "5 (5 O) 2.02 2.61 -309 -306 -326 -331 0.12", "6 (6 O) 2.07 2.27 -159 -160 -165 169 0.85", "7 (4 O) 2.06 2.16 -251 -248 -268 -283 0.89", "8 (6 O) 2.12 2.36 -159 -156 -168 -166 0.92", "9 (5 O) 2.10 2.17 154 153 162 176 0.88", "10 (5 O) 2.06 2.41 -217 -215 -228 -223 0.62", "11 (6 O) 2.10 2.32 -129 -127 -134 -139 0.73", "12 (6 O) 2.10 2.29 -153 -152 -160 -156 0.78", "13 (6 O) 2.13 2.39 127 124 135 139 0.47", "14 (5 O) 2.08 2.23 -233 -230 -245 -247 0.81", "15 (5 O) 2.07 2.20 233 230 244 259 0.30", "16 (5 O) 2.08 2.29 242 239 255 271 0.60", "17 (4 O) 2.03 2.21 -374 -370 -397 -394 0.49"], "mean_size_of_C_Q_MHz": {"all": {"r²SCAN": 206, "LAK": 204, "HSE06": 217, "semicore r²SCAN": 225}, "the 8 with 5 O": {"r²SCAN": 213, "LAK": 211, "HSE06": 225, "semicore r²SCAN": 233}, "the 8 with 6 O": {"r²SCAN": 173, "LAK": 170, "HSE06": 181, "semicore r²SCAN": 188}}}, "⁷¹Ga": {"columns": "the atom (and its neighbours), its shortest and longest bonds in Å, C_Q in MHz in r²SCAN, LAK, HSE06 and semicore r²SCAN, and η in r²SCAN", "rows": ["18 (4 O) 1.81 1.88 -12.4 -12.2 -12.7 -13.1 0.35", "19 (4 O) 1.83 1.91 -10.3 -10.3 -10.7 -11.3 0.84", "20 (4 O) 1.82 1.90 10.5 10.4 10.9 11.1 0.68", "21 (4 O) 1.82 1.85 -8.7 -8.7 -9.2 -9.4 0.68", "22 (5 O) 1.87 2.06 -5.0 -5.0 -5.1 -4.8 0.46", "23 (4 O) 1.84 1.95 -20.7 -20.8 -21.6 -22.5 0.37", "24 (4 O) 1.81 1.87 16.0 16.1 16.6 17.1 0.39", "25 (4 O) 1.80 1.88 -11.9 -11.8 -12.3 -12.8 0.89", "26 (4 O) 1.80 1.89 -19.1 -19.1 -20.1 -21.2 0.29", "27 (4 O) 1.80 1.89 -9.0 -9.0 -9.4 -9.8 0.79", "28 (4 O) 1.81 1.90 -19.1 -19.1 -19.9 -20.8 0.89", "29 (4 O) 1.83 1.86 20.1 19.9 20.7 22.1 0.12", "30 (4 O) 1.80 1.89 20.0 20.0 20.6 21.3 0.56", "31 (4 O) 1.81 1.86 9.6 9.6 9.8 11.1 0.59", "32 (4 O) 1.82 1.88 -17.2 -17.2 -18.0 -18.8 0.49", "33 (5 O) 1.83 2.29 17.2 17.3 17.6 17.6 0.66", "34 (4 O) 1.82 1.87 -13.8 -13.8 -14.5 -14.9 0.73", "35 (4 O) 1.83 1.91 -7.7 -7.7 -8.0 -8.3 0.88"], "mean_size_of_C_Q_MHz": {"all": {"r²SCAN": 13.8, "LAK": 13.8, "HSE06": 14.3, "semicore r²SCAN": 14.9}, "the 16 with 4 O": {"r²SCAN": 14.1, "LAK": 14.1, "HSE06": 14.7, "semicore r²SCAN": 15.4}}}, "⁶⁷Zn": {"columns": "the atom (and its neighbours), its shortest and longest bonds in Å, C_Q in MHz in r²SCAN, LAK, HSE06 and semicore r²SCAN, and η in r²SCAN", "rows": ["36 (4 O) 1.92 2.06 14.7 15.2 15.1 15.1 0.26", "37 (4 O) 1.98 2.18 18.1 18.7 18.4 19.4 0.29", "38 (4 O) 1.91 2.01 43.3 44.0 43.3 45.1 0.10", "39 (4 O) 1.90 2.28 35.6 36.4 36.2 36.7 0.38", "40 (4 O) 1.89 2.14 27.3 28.0 27.5 28.4 0.44", "41 (4 O) 1.89 2.08 20.7 21.3 21.3 21.9 0.32", "42 (4 O) 1.95 2.03 -12.2 -12.4 -12.9 -12.9 0.73", "43 (4 O) 1.82 2.08 -24.7 -24.9 -25.8 -25.1 0.56", "44 (4 O) 1.90 2.20 28.4 29.0 29.0 29.0 0.94", "45 (4 O) 1.95 2.05 -20.1 -20.3 -21.2 -21.9 0.43", "46 (4 O) 1.90 2.07 23.5 24.0 23.8 25.2 0.81", "47 (5 O) 2.03 2.43 29.1 29.9 29.1 31.4 0.18", "48 (4 O) 1.92 2.05 -23.9 -24.2 -24.9 -24.8 0.40", "49 (4 O) 1.89 2.02 19.2 19.6 19.5 20.8 0.50", "50 (5 O) 1.97 2.31 -19.1 -19.6 -20.0 -20.2 0.87", "51 (4 O) 1.89 2.06 26.5 27.0 27.1 27.0 0.34", "52 (4 O) 1.89 2.00 -17.9 -18.1 -18.7 -19.1 0.46", "53 (4 O) 1.91 2.13 25.1 25.6 25.6 25.4 0.13", "54 (4 O) 1.87 2.07 -24.5 -24.8 -26.0 -25.9 0.53", "55 (4 O) 1.90 2.13 30.0 30.8 30.7 30.4 0.59", "56 (4 O) 1.90 2.05 22.1 22.5 22.4 23.3 0.76", "57 (5 O) 1.97 2.26 28.3 28.8 28.5 28.6 0.52", "58 (5 O) 1.92 2.33 22.9 23.3 23.4 23.5 0.53", "59 (4 O) 1.91 2.05 -21.9 -22.2 -22.8 -22.9 0.61", "60 (4 O) 1.86 2.01 -17.8 -17.9 -18.4 -17.8 0.70", "61 (4 O) 1.96 2.07 11.3 11.5 11.6 11.6 0.88", "62 (4 O) 1.98 2.02 -11.4 -11.6 -11.8 -13.3 0.44", "63 (4 O) 1.92 2.00 14.0 14.1 14.3 -14.3 0.91", "64 (4 O) 1.90 2.00 -10.6 -10.7 -11.1 -11.3 0.21", "65 (4 O) 1.90 2.04 -21.7 -22.1 -22.7 -22.6 0.70", "66 (4 O) 1.95 2.07 -20.2 -20.5 -21.1 -22.5 0.16", "67 (5 O) 2.01 2.28 8.2 8.4 7.8 9.7 0.39", "68 (4 O) 1.90 2.03 -17.5 -17.7 -18.5 -17.8 0.55", "69 (5 O) 2.02 2.31 22.6 23.2 22.9 23.5 0.48", "70 (5 O) 1.93 2.16 27.1 27.8 27.4 28.7 0.89", "71 (4 O) 1.90 2.03 -21.5 -21.7 -22.5 -22.3 0.65"], "mean_size_of_C_Q_MHz": {"all": {"r²SCAN": 21.8, "LAK": 22.2, "HSE06": 22.3, "semicore r²SCAN": 22.8}, "the 29 with 4 O": {"r²SCAN": 21.6, "LAK": 22.0, "HSE06": 22.2, "semicore r²SCAN": 22.5}, "the 7 with 5 O": {"r²SCAN": 22.5, "LAK": 23.0, "HSE06": 22.7, "semicore r²SCAN": 23.6}}}, "¹⁷O": {"columns": "the atom (and its neighbours), its shortest and longest bonds in Å, C_Q in MHz in r²SCAN, LAK, HSE06 and semicore r²SCAN, and η in r²SCAN", "rows": ["72 (InGaZn) 1.80 2.10 4.65 4.22 4.92 4.66 0.49", "73 (InGaZn2) 1.87 2.17 1.88 1.69 2.05 1.89 0.79", "74 (In2Zn2) 1.90 2.39 2.14 1.96 2.27 2.15 0.37", "75 (InGaZn) 1.82 2.12 5.37 4.93 5.62 5.37 0.46", "76 (InGaZn2) 1.87 2.16 3.09 2.95 3.22 3.11 0.92", "77 (InGaZn) 1.83 2.11 -4.68 -4.46 -4.89 -4.69 0.85", "78 (In2Zn) 1.96 2.07 3.80 3.56 4.03 3.81 0.28", "79 (Ga2Zn) 1.86 1.99 5.17 4.78 5.40 5.18 0.81", "80 (InGaZn2) 1.84 2.21 3.80 3.55 4.00 3.80 0.68", "81 (Zn4) 1.95 2.03 -1.84 -1.87 -1.82 -1.82 0.46", "82 (InZn2) 1.82 2.14 3.82 3.50 4.04 3.83 0.34", "83 (In3Zn) 1.95 2.23 -1.76 -1.60 -1.91 -1.75 0.45", "84 (In3Zn) 2.09 2.15 2.73 2.64 2.78 2.72 0.15", "85 (InGa2) 1.88 2.16 6.50 6.07 6.77 6.51 0.55", "86 (In3Zn) 1.90 2.52 -2.11 -1.95 -2.27 -2.09 0.81", "87 (Ga2Zn2) 1.87 2.29 3.86 3.66 3.95 3.84 0.40", "88 (InGaZn2) 1.83 2.36 -1.94 -1.83 -2.02 -1.95 0.84", "89 (Ga2Zn) 1.84 2.03 3.90 3.65 4.09 3.91 0.38", "90 (InGaZn2) 1.82 2.26 4.64 4.42 4.77 4.63 0.38", "91 (Ga2Zn) 1.85 1.89 5.38 4.98 5.58 5.39 0.52", "92 (InGaZn) 1.81 2.02 5.34 4.94 5.56 5.34 0.70", "93 (InZn3) 1.94 2.15 3.10 2.95 3.22 3.09 0.17", "94 (Ga2Zn) 1.82 1.98 5.84 5.43 6.04 5.85 0.06", "95 (In2Ga) 1.83 2.16 4.76 4.41 4.98 4.78 0.25", "96 (InGaZn) 1.96 2.06 -3.67 -3.38 -3.90 -3.66 0.79", "97 (In2Zn2) 2.01 2.21 3.43 3.30 3.57 3.43 0.60", "98 (In2Zn2) 1.98 2.18 -2.49 -2.40 -2.52 -2.46 0.85", "99 (In2Zn) 1.89 2.13 3.85 3.50 4.09 3.86 0.71", "100 (Ga2Zn) 1.81 1.92 3.56 3.29 3.72 3.57 0.89", "101 (In2Ga) 1.81 2.12 4.96 4.48 5.26 4.96 0.42", "102 (GaZn3) 1.88 2.13 -2.06 -1.94 -2.18 -2.07 0.43", "103 (In2Zn2) 2.01 2.18 -4.22 -4.04 -4.41 -4.20 0.65", "104 (Ga2Zn) 1.85 2.00 4.62 4.34 4.76 4.63 0.05", "105 (Ga2Zn) 1.89 1.93 3.41 3.20 3.54 3.41 0.66", "106 (GaZn3) 1.91 2.07 -3.23 -3.08 -3.38 -3.23 0.97", "107 (InGaZn2) 1.86 2.43 2.96 2.83 3.10 2.97 0.65", "108 (In2Zn2) 1.95 2.25 2.21 2.11 2.31 2.20 0.71", "109 (In2Zn) 1.91 2.05 5.54 5.09 5.84 5.54 0.32", "110 (GaZn3) 1.94 2.13 -2.88 -2.74 -3.02 -2.89 0.64", "111 (GaZn2) 1.82 1.95 4.78 4.52 4.94 4.78 0.93", "112 (InGaZn2) 1.82 2.12 -1.62 -1.51 -1.73 -1.63 0.69", "113 (InGaZn2) 1.85 2.31 -3.42 -3.20 -3.62 -3.42 0.87", "114 (Ga2Zn) 1.83 1.94 5.74 5.39 5.90 5.75 0.54", "115 (In2GaZn) 1.83 2.29 2.48 2.33 2.59 2.49 0.88", "116 (GaZn2) 1.80 1.99 -3.71 -3.52 -3.86 -3.72 0.65", "117 (In2Ga) 1.84 2.15 4.45 4.10 4.69 4.45 0.63", "118 (In2Ga) 1.88 2.10 3.91 3.59 4.14 3.90 0.76", "119 (Ga2Zn) 1.86 1.93 5.28 4.89 5.48 5.28 0.22", "120 (GaZn2) 1.80 1.92 4.77 4.34 5.01 4.78 0.34", "121 (InZn2) 1.89 2.13 -2.79 -2.61 -2.95 -2.78 0.58", "122 (InZn3) 1.97 2.25 3.22 3.09 3.32 3.21 0.76", "123 (Zn4) 1.92 2.06 -2.47 -2.46 -2.50 -2.45 0.80", "124 (GaZn3) 1.87 2.02 -1.76 -1.69 -1.82 -1.76 0.83", "125 (InGaZn) 1.83 2.18 3.28 2.99 3.47 3.29 0.68", "126 (InGa2) 1.81 2.19 5.64 5.26 5.87 5.66 0.47", "127 (In2Ga) 1.86 2.09 5.54 5.19 5.78 5.53 0.35", "128 (In2GaZn) 1.88 2.61 3.07 2.88 3.22 3.08 0.16", "129 (InGa2Zn) 1.90 2.41 2.23 2.10 2.29 2.22 0.79", "130 (InGaZn2) 1.84 2.26 -1.63 -1.52 -1.72 -1.64 0.76", "131 (In2Zn2) 1.90 2.24 2.48 2.32 2.62 2.47 0.07", "132 (GaZn3) 1.90 2.07 -3.43 3.34 -3.56 -3.43 0.99", "133 (In2Zn2) 1.97 2.29 1.49 1.42 1.63 1.51 0.99", "134 (In2GaZn) 1.89 2.27 -2.74 -2.63 -2.85 -2.74 0.53", "135 (Zn4) 1.93 2.06 -2.64 -2.53 -2.70 -2.63 0.82", "136 (In2Zn) 1.97 2.16 3.78 3.50 3.99 3.78 0.78", "137 (InGaZn2) 1.86 2.32 3.82 3.71 3.88 3.81 0.75", "138 (InGaZn2) 1.95 2.09 2.33 2.23 2.46 2.34 0.84", "139 (Zn4) 1.90 2.07 2.39 2.29 2.42 2.38 0.61", "140 (GaZn2) 1.82 1.91 4.42 3.98 4.64 4.42 0.41", "141 (In2Zn2) 1.97 2.15 -2.17 -2.06 -2.32 -2.15 0.51", "142 (In3Zn) 2.03 2.39 1.98 1.80 2.09 1.99 0.75", "143 (In2Ga) 1.87 2.16 5.15 4.77 5.41 5.16 0.49", "144 (InGaZn2) 1.84 2.33 -3.33 -3.20 -3.47 -3.34 0.98", "145 (InGaZn2) 1.87 2.31 3.53 3.31 3.75 3.53 0.16", "146 (InGaZn) 1.80 2.10 4.43 4.16 4.59 4.44 0.47", "147 (Ga2Zn) 1.81 1.97 4.82 4.45 5.02 4.83 0.69", "148 (InZn3) 1.91 2.19 1.18 1.15 1.24 1.19 0.19", "149 (InGaZn) 1.88 2.14 3.45 3.24 3.63 3.46 0.73", "150 (InZn3) 1.90 2.17 -0.80 -0.85 -0.74 -0.79 0.54", "151 (In3Zn) 1.96 2.25 -1.41 -1.28 -1.43 -1.39 0.95", "152 (Zn4) 1.90 2.02 3.16 3.07 3.24 3.16 0.65", "153 (GaZn2) 1.82 1.97 4.42 -4.15 4.61 4.42 0.98", "154 (In2Ga) 1.83 2.29 4.78 4.48 5.00 4.78 0.56", "155 (InGa2Zn) 1.84 2.32 2.73 2.45 2.96 2.74 0.71", "156 (In2Zn2) 1.90 2.29 2.08 1.97 2.17 2.07 0.48", "157 (GaZn3) 1.88 2.08 -4.23 -3.99 -4.41 -4.23 0.41", "158 (InGaZn2) 1.89 2.23 -1.69 -1.67 -1.75 -1.70 0.66", "159 (InZn2) 1.87 2.09 4.97 4.60 5.19 4.97 0.38", "160 (GaZn3) 1.85 2.15 2.67 2.55 2.77 2.66 0.59", "161 (In2Zn2) 2.01 2.28 -4.42 -4.23 -4.65 -4.41 0.61"], "mean_size_of_C_Q_MHz": {"all": {"r²SCAN": 3.49, "LAK": 3.27, "HSE06": 3.64, "semicore r²SCAN": 3.49}, "the 39 with 3 metals": {"r²SCAN": 4.59, "LAK": 4.25, "HSE06": 4.8, "semicore r²SCAN": 4.59}, "the 51 with 4 metals": {"r²SCAN": 2.65, "LAK": 2.52, "HSE06": 2.76, "semicore r²SCAN": 2.64}}}, "run_times": ["r²SCAN ground state, with core levels and field gradients, in VASP (162 atoms): 724 s on 16 vCPUs (AMD EPYC).", "LAK ground state, with core levels and field gradients, in VASP (162 atoms): 1,160 s on 16 vCPUs (Intel Xeon).", "HSE06 ground state, with core levels and field gradients, in VASP (162 atoms): 2,194 s on 16 vCPUs (AMD EPYC).", "semicore r²SCAN ground state, with core levels and field gradients, in VASP (162 atoms): 3,135 s on 16 vCPUs (AMD EPYC)."]}